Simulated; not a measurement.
{"formula": "SrB12H12", "space_group": "P31c", "property": "surface energy and band edges", "of": {"face": "(1 0 -1 0)", "termination": "H, with half a plane of H at 0.68 Å, BH at 1.09 Å and BH at 1.49 Å beneath it as cut"}, "method": {"name": "r²SCAN on a slab, with HSE06 for the band edges that are marked so", "program": "dft", "known_error": "In our tests on ten faces, ionisation energies were on average 0.4 eV off in HSE06 and 0.8 in r²SCAN, and up to 1.1 and 1.7 too low (MgO), and seven faces' affinities 0.3 and 0.4 eV off on average, and up to 0.9 and 1.2; the surface energy is untested."}, "notes": ["The band edges are the crystal's own, and leave out the face's states in the gap.", "The cut isn't flat, but goes round some atoms.", "The slab is bare and stoichiometric. A learned potential (PET-OMat) chose its cut and starting positions, from which r²SCAN relaxed it, with its middle held. A reconstruction may have been missed.", "The remaining notes are on the crystal's structure and ground state.", "The gap in r²SCAN is typically 20 to 30% too narrow, by our tests."], "caution": "Some of these results are doubtful; see the notes after them.", "values": {"surface_energy_J_per_m2": 0.16, "ionisation_energy_eV": 8.06, "electron_affinity_eV": 1.67, "ionisation_energy_hse06_eV": 8.55, "electron_affinity_hse06_eV": 1.43, "gap_at_face_eV": 5.5, "filled_surface_states_above_valence_top_eV": 0.45, "empty_surface_states_below_conduction_bottom_eV": 0.43, "tensile_surface_stress_averaged_over_directions_N_per_m": 0.0, "outer_atoms_move_out_from_slab_middle_A": {"H": -0.04}}, "structure": {"cell": {"a": 7.039, "c": 11.436}, "sites": [["Sr", "2b", "1/3", "2/3", -0.0002], ["B", "6c", 0.0724, 0.4723, 0.3441], ["B", "6c", 0.137, 0.7327, 0.4003], ["B", "6c", 0.1721, 0.5451, 0.4888], ["B", "6c", 0.2128, 0.7084, 0.2552], ["H", "6c", 0.0005, 0.7801, 0.9217], ["H", "6c", 0.0614, 0.4585, 0.573], ["H", "6c", 0.1119, 0.4466, 0.8207], ["H", "6c", 0.1266, 0.7392, 0.1727]], "relaxed_in": "r²SCAN", "starting_structure": "a calculated one from the Materials Project", "slab": {"atoms": 150, "thickness_A": 18.3, "surface_cell": {"a": 7.04, "b": 11.44, "gamma": 90.0}}}, "ground_state": {"method": "r²SCAN", "program": "dft", "energy_above_hull_meV_per_atom": 0, "magnetic_order": "none"}, "notes_on_the_results": {"notes": ["The gap is wider than any in our tests, so the band edges may be off by more than in those.", "The cut breaks 5.0 Sr–H (2.57 to 2.60 Å) bonds per nm², besides 2.5 Sr–H (2.97 Å) contacts, for the two new faces together."]}, "run_times": {"this_property": ["The learned potential PET-OMat, first guess at the structure, which DFT may not use (50 atoms): 12 s on 4 vCPUs (AMD EPYC).", "The learned potential PET-OMat, screening and relaxations of candidate slabs, 7 runs: from 10 s (at most 128 atoms) to 10 min (at most 200 atoms, 9 faces) on 16 vCPUs, summing to 30 min.", "r²SCAN relaxation in a fixed cell, 4 runs (cell with vacuum): from 27 s (100 atoms, 6 k-points, 4 steps) to 81 s (250 atoms, 4 k-points, 5 steps) on 16 vCPUs (AMD EPYC), summing to 3.5 min.", "r²SCAN single point, 13 runs: from 17 s (100 atoms, 6 k-points, cell with vacuum) to 9.0 min (250 atoms, 32 k-points, cell with vacuum) on 16 vCPUs, summing to 21 min.", "r²SCAN single point, 4 runs (50 atoms): from 16 s (3×3×3 k-mesh) to 38 s (36 k-points) on 4 vCPUs (AMD EPYC), summing to 1.9 min.", "r²SCAN single point with band energies, 2 runs (cell with vacuum): 81 s (150 atoms, 6 k-points, bands at 17 k-points) and 2.9 min (250 atoms, 4 k-points, bands at 12 k-points) on 16 vCPUs (AMD EPYC).", "r²SCAN single point with band energies, 2 runs (50 atoms, bands at 1 k-point): 11 s (12 k-points) and 15 s (18 k-points) on 4 vCPUs (AMD EPYC).", "HSE06 single point with band energies (50 atoms, 12 k-points, bands at 2 k-points): 43 s on 16 vCPUs (AMD EPYC).", "HSE06 single point, 2 runs (cell with vacuum): 66 s (100 atoms, 4 k-points) and 3.2 min (150 atoms, 2 k-points) on 16 vCPUs.", "Together these used 17 vCPU-hours.", "These runs were for 4 cuts of its faces together."]}}